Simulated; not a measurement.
{"title": "Selective deposition: binding and first reactions of Ru(dmbd)(CO)₃ [tricarbonyl(2,3-dimethylbutadiene)ruthenium] on bare W(110)", "notation": "A star marks what is bound to the surface. dmbd is 2,3-dimethylbutadiene and CO is carbonyl.", "series": [{"series": "Selective deposition: Ru(dmbd)(CO)₃ [tricarbonyl(2,3-dimethylbutadiene)ruthenium] on each surface", "what_changes": "the surface"}, {"series": "Selective deposition: each precursor on bare W(110)", "what_changes": "the precursor"}], "method": {"slab": "The slab was cut from the bulk crystal, with 4 atomic layers. The lowest 2 are held at the bulk's places. For this record DFT relaxed all but the 32 held atoms of the slab's 64 (W₆₄), in a periodic cell of 10.95 by 10.95 Å at 109° (1.13 nm²) that is 27.5 Å high.", "dft": "Plane-wave PAW DFT, with a cutoff of 540 eV (around which the plane waves fade out), a 3×3 mesh of k-points centred on Γ, Gaussian smearing of 0.2 eV and a dipole correction. Each gas is one molecule in a box, at the same cutoff. Structures were converged on r²SCAN+rVV10's own forces, to 0.03 eV/Å unless a doubt says otherwise, by our optimiser, in which a learned potential only chooses the next point. Each energy is then a single point with a search for lower electronic states, magnetic ones included. The values in optB88-vdW, rev-vdW-DF2 and RPBE are such single points on r²SCAN+rVV10's structures, and not those methods' own minima or saddles. RPBE has no dispersion term, so can put a state that dispersion binds, as it does a large adsorbed molecule, far too high.", "search_for_poses": "Poses of the whole molecule were proposed by the learned potential PET-MAD-S 1.6.0 and another learned potential, from 240 starts and by brief heating. DFT relaxed 7 of the lowest. The bound state is the lowest that stayed whole, of those and of the reactions' own starts, and a lower one may exist.", "search_for_reactions": "The sorts of reaction were chosen by rule, from the molecule's groups and the face's sites. Each was searched with the potential PET-MAD (PET-MAD-S 1.6, learned from r²SCAN without spin), with D3(BJ) added, from many docked starts at a few sites of each kind and from the lowest poses, by climbing from half-made bonds and by driving them. DFT followed the likeliest paths of the likeliest sorts, going by their tops and by how firmly their products are held. A product is its own path's, and a lower one may lie at another site. A saddle has a negative curvature in DFT, and was followed down on both sides. No barrier was searched for between the gas, the bound state and a path's own start. A lower path, or another reaction altogether, may exist.", "warnings": "The optimiser's points go through the program's interface for dynamics, which can warn of a trajectory's energy whenever the search jumps to an unrelated structure. A real change of electronic state at a given structure shows against its single point, and is then listed as a doubt.", "states": "All of these are r²SCAN+rVV10's, unless a key names another method. An atom's number is its place in the cell, and a bonded neighbour is any atom within about 1.3 times the sum of the covalent radii, which at a saddle can be a mere contact. Energies count from the surface before the step, with any arriving gas far away. An imaginary wavenumber is from DFT's curvature along a direction that the optimiser's model gave, so its size is a lower limit. Where a molecule has no bound empty level, its LUMO is a state of its box. A d band's centre is taken from 10 eV below the Fermi level to 5 eV above. The dipole is the whole cell's, and is positive where its positive end is on top. Positions are those of the molecule and the atoms that hold it, with the vacuum along +z."}, "known_errors": ["This method's transition states missed our check against measurements: r²SCAN+rVV10 put 18 of 19, mostly of small molecules on silicon and metals, lower against the gas than experiments do, and was off by 0.38 eV on average (76% of their mean size, or 3.7 decades in a rate at 250 °C), and rev-vdW-DF2 by 0.30 eV (59%). A second check judged r²SCAN+rVV10's mean errors by pass marks that we fixed beforehand. Its measurements are mostly of small molecules, and its desorptions mostly of weakly bound ones, near 200 K. The 55 free-energy barriers to desorption from metals were 22% off, mostly too high, which passes, but is no better than guessing one value for all (rev-vdW-DF2 was 30% off, mostly too low, and misses). Without Au and Ag r²SCAN+rVV10's error is 32%, which would miss. The 31 on bare oxides and graphite were 18% off, which passes (rev-vdW-DF2 was 29% off, and misses). The 20 prefactors of desorption were 1.5 decades off, mostly too high, which only just passes, but is no better than guessing one value for all. The 16 free-energy barriers to a first reaction on metals were 26% off, mostly too low, which misses (rev-vdW-DF2 was 26% off, mostly too low, and misses). The 14 free-energy barriers to a layer's decomposition on metals were 51% off, mostly too high, which misses, and is no better than guessing one value for all (rev-vdW-DF2 was 50% off, and misses). The worst was four times too high, in a perfect layer that left its fragments no free site, and 3 more layers gave no value. The 10 chances that a precursor reacts at a collision were 4.2 decades off, too high in 8, which misses, and is no better than guessing one value for all (rev-vdW-DF2 was 4.0 decades off, too high in 8, and misses). About half of those references are our estimates from the dose that saturates a face, whereas the calculation is for its best site. The 12 chances that H₂ or CH₄ reacts at a collision with a metal were 1.6 decades off, too high in 12, which passes (rev-vdW-DF2 was 1.0 decades off, too high in 10, and passes). The 43 full layers' densities were 27% off, which misses. On metals the outcome was right for 42 of 43 molecules that react on heating, and 18 of 27 that leave whole, which misses. Another 5 of its slowest cases hadn't ended. No rate was checked for a precursor of Mo, Ru or Hf, on a native oxide, or for any precursor on a layer.", "In r²SCAN+rVV10, 39 bound states moved by 0.02 eV on average (1% of the binding), and by 0.2 eV at most. The tops of 34 fastest reactions moved by 0.11 eV (11% of the barrier): four were lower by 0.1 to 0.5 eV, and three were higher, the worst by 0.8 and 1.2 eV. Once a slower reaction's top fell by 0.5 eV, which made it the fastest. Both searches share their potentials and their rules for sites, so they can miss the same path.", "Outside the rates, energies are electronic ones, extrapolated to no smearing, with no zero-point, thermal or entropy terms and no spin–orbit coupling. They hold for this slab and coverage, and the slab's size wasn't varied for this case.", "The face is one ideal slab, without steps, defects or impurities other than any that its description names, and it carries one such molecule in each cell.", "These are calculated steps on ideal slabs, and no forecast of whether or where a film grows, even where the methods agree. A rule that we built on such steps called 22 of 50 published cases of selective deposition rightly (44%), where always saying “no selectivity” gets 25."], "binding": {"value": {"quantity": "adsorption energy, which is negative where it binds. With its sign turned it's the barrier to desorption, if none lies in the way of adsorption", "eV": {"r²SCAN+rVV10": -5.74, "optB88-vdW": -4.75, "rev-vdW-DF2": -5.03, "RPBE": -2.42}, "agreement": "The slab's 3 methods with dispersion agree on the sign, and span 0.99 eV, or 17% of r²SCAN+rVV10's value. RPBE, without dispersion, has the same sign as r²SCAN+rVV10."}, "relaxed_poses_above_the_lowest_in_r²SCAN+rVV10_eV": "0.00, 0.01, 0.01, 0.07, 0.11, 0.18, 0.18. These are the relaxations' own energies, before any search for a lower magnetic state.", "held_by": "8 bonds between its C and the face's W, 4 bonds between its O and the face's W and 3 bonds between its Ru and the face's W", "shortest_distances_Å": {"its C to the face's W": 2.11, "its O to the face's W": 2.12, "its Ru to the face's W": 2.76}, "its_most_stretched_bond": "C–O, by 20%", "states": {"the surface alone": {"bonded_neighbours_Å": {"W50": "10 W at 2.68 to 3.16", "W62": "10 W at 2.68 to 3.16"}, "bader_charges_e": {"W50": -0.06, "W62": -0.06}, "work_function_eV": 4.99, "d_band_centres_from_the_fermi_level_eV": {"W50": -0.2, "W62": -0.2}, "dipole_e_Å": 0.06}, "the free molecule": {"bonded_neighbours_Å": {"Ru65": "C84 1.91, C82 1.91, C86 1.91, C71 2.20, C66 2.20, C69 2.21, C67 2.21", "C82": "O83 1.15, Ru65 1.91", "C84": "O85 1.15, Ru65 1.91"}, "bader_charges_e": {"Ru65": 0.87, "C82": 0.99, "C84": 0.99}, "homo_lumo_gap_eV": {"r²SCAN+rVV10": 4.22}}, "the bound molecule": {"bonded_neighbours_Å": {"W50": "C84 2.11, C86 2.57, 10 W at 2.65 to 3.30, Ru65 2.76", "W62": "C82 2.13, C84 2.35, 10 W at 2.72 to 3.23, Ru65 2.83", "Ru65": "C86 1.98, C84 2.02, C82 2.03, C69 2.21, C71 2.22, C67 2.23, C66 2.24, W50 2.76, W62 2.83, W51 2.94", "C82": "O83 1.27, Ru65 2.03, W62 2.13, W63 2.21", "C84": "O85 1.37, Ru65 2.02, W50 2.11, W61 2.24, W62 2.35"}, "bader_charges_e": {"W50": 0.33, "W62": 0.56, "Ru65": 0.66, "C82": 0.09, "C84": -0.28, "sum over the atoms from the gas": -2.94}, "work_function_eV": 4.04, "dipole_e_Å": 0.65}}, "vibrations": {"method": "r²SCAN+rVV10, harmonic, with imaginary wavenumbers written as negative", "moving_atoms": "C9H10O3Ru", "zero_point_energy_less_the_reactants_eV": -0.05, "wavenumbers_per_cm": [3214, 3207, 3141, 3134, 3123, 3116, 3093, 3089, 3019, 3018, 1516, 1508, 1494, 1490, 1470, 1463, 1419, 1403, 1400, 1364, 1362, 1311, 1300, 1207, 1055, 1046, 1040, 1011, 1008, 1000, 939, 930, 913, 821, 797, 731, 670, 607, 595, 571, 499, 487, 474, 455, 447, 434, 425, 401, 380, 364, 349, 344, 328, 324, 323, 311, 272, 223, 206, 187, 168, 155, 145, 136, 124, 112, 82, 60, 46]}, "positions_Å": "W49 3.65 5.14 12.75; W50 2.85 7.77 12.60; W51 1.81 10.35 12.74; W55 4.59 10.34 12.73; W61 0.87 5.13 12.66; W62 -0.01 7.72 12.83; W63 -0.99 10.37 12.70; Ru65 1.66 8.46 14.99; C66 1.45 9.84 16.75; C67 0.92 8.57 17.09; C68 -0.52 8.41 17.48; C69 1.79 7.44 16.95; C70 1.32 6.04 17.23; C71 3.11 7.71 16.49; H72 0.76 10.66 16.65; H73 2.47 10.11 16.98; H74 -1.09 9.28 17.19; H75 -0.97 7.52 17.05; H76 -0.58 8.31 18.57; H77 0.34 5.83 16.80; H78 1.24 5.91 18.32; H79 2.02 5.31 16.85; H80 3.72 6.86 16.20; H81 3.67 8.57 16.82; C82 -0.12 9.21 14.36; O83 -0.91 10.08 14.83; C84 1.73 6.69 14.02; O85 2.14 5.42 14.37; C86 3.10 9.65 14.32; O87 4.22 10.05 14.80"}, "reactions": [{"sort": "scission of one of its C–H bonds", "equation": "Ru(dmbd)(CO)₃ → C₉H₉O₃Ru* + H*, by C–H scission", "reacting_bonds": {"where_the_path's_search_began": "at a C bonded to one C, two H and one Ru, with the molecule's H brought to a W atom bonded to ten W, and its C to a W atom bonded to ten W", "bonds_to_break": ["C66–H72"], "pairs_that_the_search_drew_together": ["H72–W52", "C66–W53"]}, "outcome": "One saddle was found on the path.", "values": [{"quantity": "barrier, from the bound molecule to the highest saddle", "eV": {"r²SCAN+rVV10": 0.91, "optB88-vdW": 0.97, "rev-vdW-DF2": 0.91, "RPBE": 0.96}, "agreement": "The slab's 3 methods with dispersion span 0.06 eV, or 7% of r²SCAN+rVV10's value."}, {"quantity": "energy of the highest saddle, from the reactants apart", "eV": {"r²SCAN+rVV10": -4.83, "optB88-vdW": -3.77, "rev-vdW-DF2": -4.12, "RPBE": -1.46}, "agreement": "The slab's 3 methods with dispersion agree on the sign, and span 1.06 eV, or 22% of r²SCAN+rVV10's value. RPBE, without dispersion, has the same sign as r²SCAN+rVV10."}, {"quantity": "reaction energy with all the products on the surface, from the reactants apart", "eV": {"r²SCAN+rVV10": -5.79, "optB88-vdW": -4.66, "rev-vdW-DF2": -4.99, "RPBE": -2.3}, "agreement": "The slab's 3 methods with dispersion agree on the sign, and span 1.13 eV, or 20% of r²SCAN+rVV10's value. RPBE, without dispersion, has the same sign as r²SCAN+rVV10."}], "notes": ["In the potential, 1 of the 20 paths that were found reached the product with no saddle."], "states": [{"state": "the path's start", "is": "a minimum", "energy_eV": -5.16, "lengths_Å": {"C66–H72": 1.16, "H72–W52": 3.78, "C66–W53": 2.32}, "bonded_neighbours_Å": {"W52": "10 W at 2.66 to 3.15", "W53": "C66 2.32, C82 2.42, 10 W at 2.71 to 3.22, Ru65 2.88", "C66": "H73 1.14, H72 1.16, C67 1.49, W53 2.32, W49 2.39, W54 2.50", "H72": "C66 1.16, W49 2.03"}, "bader_charges_e": {"W52": -0.04, "W53": 0.47, "C66": -0.47, "H72": -0.04, "sum over the atoms from the gas": -2.76}, "work_function_eV": 4.21, "dipole_e_Å": 0.54, "other_bonds_since_the_reactants": "W49–C66, W49–H72, W53–Ru65, W53–C82, W54–C66, W54–H73, W56–C82, W56–O83 and 8 more formed, and Ru65–C66 parted"}, {"state": "the saddle", "is": "a saddle", "energy_eV": -4.83, "lengths_Å": {"C66–H72": 1.53, "H72–W52": 4.03, "C66–W53": 2.26}, "imaginary_wavenumber_per_cm": 1062, "bonded_neighbours_Å": {"W52": "10 W at 2.65 to 3.15", "W53": "C66 2.26, C82 2.39, 10 W at 2.71 to 3.22, Ru65 2.87", "C66": "H73 1.16, C67 1.46, W53 2.26, W49 2.27, W54 2.38", "H72": "W49 1.84"}, "bader_charges_e": {"W52": -0.03, "W53": 0.5, "C66": -0.6, "H72": -0.17, "sum over the atoms from the gas": -3.0}, "work_function_eV": 4.27, "dipole_e_Å": 0.51, "other_bonds_since_the_reactants": "W49–C66, W49–H72, W53–Ru65, W53–C82, W54–C66, W54–H73, W56–C82, W56–O83 and 8 more formed, and Ru65–C66 parted"}, {"state": "the path's end", "is": "a minimum", "energy_eV": -5.79, "lengths_Å": {"C66–H72": 2.68, "H72–W52": 4.29, "C66–W53": 2.24}, "bonded_neighbours_Å": {"W52": "10 W at 2.65 to 3.15", "W53": "C66 2.24, C82 2.37, 10 W at 2.70 to 3.22, Ru65 2.85", "C66": "H73 1.17, C67 1.45, W49 2.17, W53 2.24, W54 2.34", "H72": "W49 1.92, W61 1.98, W50 2.08"}, "bader_charges_e": {"W52": -0.03, "W53": 0.53, "C66": -0.73, "H72": -0.48, "sum over the atoms from the gas": -3.47}, "work_function_eV": 4.33, "dipole_e_Å": 0.47, "other_bonds_since_the_reactants": "W49–C66, W49–H72, W50–H72, W53–Ru65, W53–C82, W54–C66, W54–H73, W56–C82 and 10 more formed, and Ru65–C66 parted"}], "positions_Å": {"the saddle": "W49 3.66 5.18 12.67; W52 4.58 2.57 12.63; W53 6.38 5.12 12.81; W54 5.48 7.73 12.66; W56 7.25 2.56 12.67; W57 9.21 5.21 12.62; W58 8.20 7.77 12.70; W60 10.03 2.55 12.75; W62 10.96 7.77 12.77; Ru65 8.04 5.88 15.02; C66 4.98 6.07 14.29; C67 5.52 5.45 15.50; C68 4.97 4.11 15.92; C69 6.30 6.17 16.47; C70 6.44 5.60 17.85; C71 6.89 7.42 16.18; H72 3.45 6.09 14.26; H73 4.95 7.21 14.52; H74 4.31 3.70 15.15; H75 5.76 3.38 16.12; H76 4.37 4.22 16.83; H77 6.65 4.53 17.86; H78 5.51 5.76 18.40; H79 7.24 6.11 18.39; H80 7.43 7.91 16.99; H81 6.50 8.09 15.42; C82 8.15 4.10 14.04; O83 8.53 2.82 14.37; C84 9.09 5.25 16.42; O85 9.83 4.82 17.20; C86 9.44 7.07 14.34; O87 10.59 7.47 14.78", "the path's end": "W49 3.66 5.15 12.71; W50 2.68 7.80 12.65; W52 4.58 2.58 12.63; W53 6.41 5.11 12.80; W54 5.48 7.72 12.68; W56 7.25 2.55 12.67; W57 9.22 5.21 12.61; W58 8.20 7.77 12.70; W60 10.04 2.56 12.74; W61 0.94 5.14 12.63; W62 10.95 7.79 12.76; Ru65 8.06 5.89 15.00; C66 4.94 6.04 14.21; C67 5.49 5.43 15.41; C68 4.98 4.08 15.85; C69 6.26 6.16 16.39; C70 6.38 5.60 17.79; C71 6.83 7.42 16.12; H72 2.31 6.05 13.73; H73 4.83 7.18 14.47; H74 4.33 3.64 15.08; H75 5.78 3.37 16.06; H76 4.38 4.19 16.75; H77 6.61 4.54 17.81; H78 5.43 5.74 18.31; H79 7.15 6.14 18.34; H80 7.34 7.92 16.93; H81 6.45 8.08 15.35; C82 8.17 4.11 14.04; O83 8.53 2.83 14.36; C84 9.08 5.29 16.44; O85 9.80 4.88 17.24; C86 9.45 7.08 14.34; O87 10.60 7.48 14.78"}}, {"sort": "scission of its Ru–CO bond", "equation": "Ru(dmbd)(CO)₃ → Ru(dmbd)(CO)₂* + CO*", "reacting_bonds": {"where_the_path's_search_began": "with the molecule's Ru brought to a W atom bonded to ten W, and its C to a W atom bonded to ten W", "bonds_to_break": ["Ru65–C86"], "pairs_that_the_search_drew_together": ["Ru65–W50", "C86–W62"]}, "outcome": "One saddle was found on the path.", "values": [{"quantity": "barrier, from the bound molecule to the highest saddle", "eV": {"r²SCAN+rVV10": 0.36, "optB88-vdW": 0.41, "rev-vdW-DF2": 0.41, "RPBE": 0.46}, "agreement": "The slab's 3 methods with dispersion span 0.05 eV, or 14% of r²SCAN+rVV10's value."}, {"quantity": "energy of the highest saddle, from the reactants apart", "eV": {"r²SCAN+rVV10": -5.38, "optB88-vdW": -4.33, "rev-vdW-DF2": -4.62, "RPBE": -1.97}, "agreement": "The slab's 3 methods with dispersion agree on the sign, and span 1.05 eV, or 20% of r²SCAN+rVV10's value. RPBE, without dispersion, has the same sign as r²SCAN+rVV10."}, {"quantity": "reaction energy with all the products on the surface, from the reactants apart", "eV": {"r²SCAN+rVV10": -5.56, "optB88-vdW": -4.57, "rev-vdW-DF2": -4.82, "RPBE": -2.31}, "agreement": "The slab's 3 methods with dispersion agree on the sign, and span 0.99 eV, or 18% of r²SCAN+rVV10's value. RPBE, without dispersion, has the same sign as r²SCAN+rVV10."}], "states": [{"state": "the saddle", "is": "a saddle", "energy_eV": -5.38, "lengths_Å": {"Ru65–C86": 2.64, "Ru65–W50": 2.89, "C86–W62": 2.25}, "imaginary_wavenumber_per_cm": 97, "bonded_neighbours_Å": {"W50": "C86 1.99, C84 2.33, 10 W at 2.73 to 3.27, Ru65 2.89", "W62": "C86 2.25, O87 2.37, 10 W at 2.70 to 3.18", "Ru65": "C82 1.95, C84 2.01, C69 2.19, C71 2.19, C67 2.22, C66 2.22, W49 2.70, W50 2.89, W61 2.91", "C86": "O87 1.22, W50 1.99, W62 2.25"}, "bader_charges_e": {"W50": 0.62, "W62": 0.28, "Ru65": 0.6, "C86": 0.25, "sum over the atoms from the gas": -3.17}, "work_function_eV": 4.09, "dipole_e_Å": 0.62, "other_bonds_since_the_reactants": "W49–Ru65, W49–C82, W49–C84, W50–C84, W52–O83, W53–O85, W54–C84, W54–O85 and 5 more formed"}, {"state": "the path's end", "is": "a minimum", "energy_eV": -5.56, "lengths_Å": {"Ru65–C86": 3.0, "Ru65–W50": 2.9, "C86–W62": 2.84}, "bonded_neighbours_Å": {"W50": "C86 2.00, C84 2.33, 10 W at 2.73 to 3.27, Ru65 2.90", "W62": "10 W at 2.67 to 3.19", "Ru65": "C82 1.93, C84 2.01, C69 2.19, C71 2.20, C67 2.21, C66 2.23, W49 2.68, W61 2.82, W50 2.90", "C86": "O87 1.18, W50 2.00, W51 2.45"}, "bader_charges_e": {"W50": 0.58, "W62": 0.05, "Ru65": 0.55, "C86": 0.48, "sum over the atoms from the gas": -2.93}, "work_function_eV": 4.18, "dipole_e_Å": 0.56, "other_bonds_since_the_reactants": "W49–Ru65, W49–C82, W49–C84, W50–C84, W50–C86, W51–C86, W52–O83, W53–O85 and 6 more formed"}]}], "other_sorts_that_were_searched": [{"sort": "scission of its Ru–dmbd bond", "equation": "Ru(dmbd)(CO)₃ → Ru(CO)₃* + dmbd*", "outcome": "The potential ranked it behind those above, so DFT didn't follow it."}], "rates": {"about": "Rates are by transition-state theory, from each named method's energies on r²SCAN+rVV10's structures, with a value for each temperature. The spread is the range of the methods' logarithms. rev-vdW-DF2 and optB88-vdW are close kin, so their agreement shows little. Gases are ideal, with their translation, rigid rotation, symmetry number and spin. Calculated vibrations are r²SCAN+rVV10's harmonic ones, of the whole molecule and of the surface's light atoms that it engages. A small imaginary one counts as real, and any under 50 cm⁻¹ is raised to that. Estimated vibrations come from a rule of ours, which turns a gas's rigid motions into soft vibrations and is fitted to calculated ones, so their prefactors are only typical ones. On 919 calculated states, most of them outside that fit, it misses the free energy's thermal part by 12% on average (about 13-fold in a rate at 280 °C), and by far more with bulky ligands, so it's shifted to match a like calculated state where there is one. Every site is taken to cover 0.2 nm², to match the calculated one, to ignore its neighbours and to trap each molecule that strikes it while it's empty. Desorption follows from that by detailed balance. “At once” marks a constant over kT/h, about 10¹³ s⁻¹, where this theory fails and no spread is given. A reaction's rate is how fast an unreacted site is converted for good, if that were its only reaction. A product can fall back until its by-product leaves, or until a further step uses it up, which is assumed to take a second. Only the time that a site spends unreacted is counted, so a rate can exceed that step's. An H atom that splits off an arriving molecule on a metal is assumed not to return. The rate includes the wait for a molecule, so it can't exceed the collisions, and methods that all reach that limit may still differ on the barrier. Tunnelling, other conformers and a weakly bound molecule's free gliding are left out, so the spread isn't the whole error. These are single steps on an ideal face, and not rates of growth.", "celsius": [150, 250, 350, 450], "gas_pressure_Pa": 10, "log10_collisions_with_a_site_per_second": [4.2, 4.1, 4.1, 4.1], "the_whole_molecule": {"vibrations": "calculated", "entropy_of_adsorption_J_per_mol_K_at_250_C_and_1_bar": -264, "desorption": {"log10_prefactor_per_second_at_250_C": 21.7, "arrhenius_activation_energy_eV_at_250_C": {"r²SCAN+rVV10": 5.75, "rev-vdW-DF2": 5.04, "optB88-vdW": 4.76}, "log10_rate_constant_per_second": {"r²SCAN+rVV10": [-46.8, -33.7, -24.8, -18.4], "rev-vdW-DF2": [-38.3, -26.8, -19.1, -13.5], "optB88-vdW": [-35.0, -24.1, -16.8, -11.5], "spread": [11.8, 9.6, 8.0, 6.9]}}, "log10_share_of_sites_taken_if_it_did_not_react": {"r²SCAN+rVV10": [0.0, 0.0, 0.0, 0.0], "rev-vdW-DF2": [0.0, 0.0, 0.0, 0.0], "optB88-vdW": [0.0, 0.0, 0.0, 0.0], "spread": [0.0, 0.0, 0.0, 0.0]}}, "reactions": [{"equation": "Ru(dmbd)(CO)₃ → C₉H₉O₃Ru* + H*, by C–H scission", "note": "By r²SCAN+rVV10 at 150 °C its H could return within a second, so its rate holds only if that H is carried off.", "vibrations": "calculated and estimated", "over_its_transition_state_from_the_bound_molecule": {"log10_prefactor_per_second_at_250_C": 13.0, "arrhenius_activation_energy_eV_at_250_C": {"r²SCAN+rVV10": 0.84, "rev-vdW-DF2": 0.84, "optB88-vdW": 0.9}, "log10_rate_constant_per_second": {"r²SCAN+rVV10": [3.0, 4.9, 6.2, 7.2], "rev-vdW-DF2": [3.0, 4.9, 6.2, 7.2], "optB88-vdW": [2.3, 4.3, 5.7, 6.7], "spread": [0.7, 0.6, 0.5, 0.5]}}, "log10_reverse_rate_constant_per_second": {"r²SCAN+rVV10": [0.6, 2.8, 4.2, 5.3], "rev-vdW-DF2": [1.7, 3.6, 5.0, 5.9], "optB88-vdW": [1.6, 3.5, 4.9, 5.8], "spread": [1.1, 0.8, 0.8, 0.6]}, "log10_chance_that_a_colliding_molecule_reacts_before_it_leaves": {"r²SCAN+rVV10": [0.0, 0.0, 0.0, 0.0], "rev-vdW-DF2": [0.0, 0.0, 0.0, 0.0], "optB88-vdW": [0.0, 0.0, 0.0, 0.0], "spread": [0.0, 0.0, 0.0, 0.0]}, "log10_rate_per_site_per_second_if_it_were_the_only_reaction": {"r²SCAN+rVV10": [3.0, 4.1, 4.1, 4.1], "rev-vdW-DF2": [3.0, 4.1, 4.1, 4.1], "optB88-vdW": [2.3, 3.9, 4.1, 4.1], "spread": [0.7, 0.2, 0.0, 0.0]}}, {"equation": "Ru(dmbd)(CO)₃ → Ru(dmbd)(CO)₂* + CO*", "note": "By r²SCAN+rVV10 at 150 °C its product mostly falls back, so its rate rests on the assumed further step, and would be higher if that is quicker, as when its parts move apart on the metal or one of them desorbs.", "vibrations": "calculated", "over_its_transition_state_from_the_bound_molecule": {"log10_prefactor_per_second_at_250_C": 13.0, "log10_rate_constant_per_second": {"r²SCAN+rVV10": [8.9, 9.7, 10.2, 10.6], "rev-vdW-DF2": [8.3, 9.2, 9.8, 10.3], "optB88-vdW": [8.3, 9.2, 9.8, 10.3], "spread": [0.6, 0.5, 0.4, 0.3]}}, "log10_rate_per_site_per_second_if_it_were_the_only_reaction": {"r²SCAN+rVV10": [-0.8, -0.5, -0.2, 0.0], "rev-vdW-DF2": [-1.2, -0.8, -0.4, -0.2], "optB88-vdW": [-0.9, -0.5, -0.2, 0.0], "spread": [0.4, 0.3, 0.2, 0.2]}}]}, "run_times": ["placing of the adsorbate's starts, by geometry alone: 5 s on 4 vCPUs (Intel Xeon).", "relaxations with a learned potential, and not DFT, 2 runs (87 atoms): 2 to 33 s each on one shared H100.", "anneals by molecular dynamics, and relaxations with a learned potential, and not DFT, 3 runs (87 atoms): 26 to 35 s each on one shared H100.", "search for poses with the learned potential PET-MAD-S 1.6.0 and D3 (87 atoms): 750 s on 16 vCPUs (AMD EPYC).", "r²SCAN+rVV10 relaxation, with the learned potential PET-MAD choosing the steps, 9 runs (64 to 87 atoms): 108 to 1,506 s each on 16 vCPUs (AMD EPYC, Intel Xeon).", "r²SCAN+rVV10 single point, with a search for lower electronic states, 9 runs (64 to 87 atoms): 536 to 1,169 s each on 16 vCPUs (AMD EPYC, Intel Xeon).", "r²SCAN+rVV10 relaxation of a molecule in the DFT code, with the learned potential PET-MAD choosing the steps (23 atoms): 43 s on 16 vCPUs (AMD EPYC).", "r²SCAN+rVV10 single point of a molecule in the DFT code, with a search for lower electronic states (23 atoms): 45 s on 16 vCPUs (AMD EPYC).", "search for the step's paths with the learned potential PET-MAD and D3(BJ), 3 runs (87 atoms): 1,941 to 4,584 s each on 32 vCPUs (AMD EPYC).", "r²SCAN+rVV10 search for saddles and their ends in the DFT code, with the learned potential PET-MAD choosing the steps, 2 runs (87 atoms): 1,098 to 2,075 s each on 32 vCPUs (AMD EPYC).", "rev-vdW-DF2 single point of a molecule in the DFT code, with a search for lower electronic states (23 atoms): 19 s on 16 vCPUs (AMD EPYC).", "optB88-vdW single point of a molecule in the DFT code, with a search for lower electronic states (23 atoms): 19 s on 16 vCPUs (AMD EPYC).", "RPBE single point of a molecule in the DFT code, with a search for lower electronic states (23 atoms): 17 s on 16 vCPUs (AMD EPYC).", "rev-vdW-DF2 single point, with a search for lower electronic states, 2 runs (64 to 87 atoms): 257 to 1,336 s each on 16 vCPUs (AMD EPYC, Intel Xeon).", "optB88-vdW single point, with a search for lower electronic states, 2 runs (64 to 87 atoms): 913 to 991 s each on 16 vCPUs (Intel Xeon).", "RPBE single point, with a search for lower electronic states, 2 runs (64 to 87 atoms): 257 to 421 s each on 16 vCPUs (AMD EPYC).", "rev-vdW-DF2 single points on 3 structures in the DFT code, with a search for lower electronic states, 2 runs (87 atoms): 1,122 to 2,891 s each on 16 vCPUs (AMD EPYC, Intel Xeon).", "optB88-vdW single points on 3 structures in the DFT code, with a search for lower electronic states, 2 runs (87 atoms): 1,093 to 2,922 s each on 16 vCPUs (AMD EPYC, Intel Xeon).", "RPBE single points on 3 structures in the DFT code, with a search for lower electronic states, 2 runs (87 atoms): 957 to 1,234 s each on 16 vCPUs (AMD EPYC).", "r²SCAN+rVV10 force constants by finite differences in the DFT code, 16 runs (23 to 87 atoms): 676 to 3,638 s each on 16 vCPUs (AMD EPYC, Intel Xeon)."]}